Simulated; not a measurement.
{"formula": "Lu0.25Gd1.75O3", "space_group": "Ia-3", "property": "random alloy", "of": {"alloy": "(Lu1-xGdx)2O3", "x": 0.875}, "method": {"name": "r²SCAN on a special quasirandom cell of 40 atoms, at 0 K and without the entropy of mixing; the gap is HSE06's without spin–orbit coupling, from that cell's highest filled level to its lowest empty one", "program": "The DFT code, and icet 4.0 for the arrangement"}, "notes": ["The gap is that of one small arrangement, whose outermost levels may lie on a few atoms, so it can differ in a larger cell.", "r²SCAN can choose the wrong magnetic order for an end member, or give one to a crystal that really has none.", "The cell holds only 2 Lu atoms, so it is a rough stand-in for a random alloy.", "The distances are means over each shared site's 6 nearest atoms.", "Lu could take 2 kinds of site, and which it prefers wasn't sought.", "The formation energy is relative to ferromagnetic hcp Gd, hcp Lu (ferromagnetic in r²SCAN, unlike the real metal; the moments lower it by about 25 meV per atom) and O₂ molecules."], "values": {"band_gap_eV": 5.15, "mixing_energy_meV_per_atom": 3.8, "interaction_parameter_eV_per_shared_site": 0.086, "formation_energy_eV_per_atom": -3.735, "net_spin_moment_μB_per_atom": 0.0, "mean_sizes_of_spin_moments_in_atomic_spheres_μB": {"Gd": 6.85}, "density_g_per_cm3": 7.86, "volume_Å3_per_atom": 15.5, "volume_above_vegards_law_percent": 0.0, "mean_nearest_neighbour_distances_Å": {"Lu–O": 2.25, "Gd–O": 2.32}}, "structure": {"cell": {"a": 10.744}, "sites": [[{"Lu": 0.125, "Gd": 0.875}, "8a", 0, 0, 0], [{"Lu": 0.125, "Gd": 0.875}, "24d", 0.2819, 0, 0.25], ["O", "48e", 0.0986, 0.1403, 0.6292]], "relaxed_in": "r²SCAN", "starting_structure": "one between the relaxed Lu2O3 and Gd2O3, both begun in the structure of Lu2O3, which is a calculated one from the Materials Project"}, "ground_state": {"method": "r²SCAN", "program": "dft", "energy_above_hull_meV_per_atom": 4}, "notes_on_the_results": {"notes": ["The cell's spins were started in the ferrimagnetic order that was found for Gd2O3. No other start was tried, so a lower state may exist, and a real alloy's spins may be disordered. The mixing energy is taken from each end member's own lowest state, which for Lu2O3 has no moments.", "The structure is the supercell's average, in Lu2O3's symmetry, and the atoms lie up to 0.09 Å from its sites. A learned potential took the relaxation's first steps, and DFT finished it.", "Another structure of this formula, one built by analogy with a form of TmY₇O₁₂, in space group I2_12_12_1, lies 1 meV per atom above the crystal, which counts as a tie, and has nearly the same volume."], "on_the_method": {"known_error": "In our tests on crystals other than halides to which it gave 4 to 6 eV, HSE06 missed 14 measured band gaps by 0.4 eV on average, nearly always too narrow, and 28 edges of absorption by as much, either way."}}, "run_times": {"this_property": ["The learned potential PET-MAD, first guess at the structure, which DFT may not use (40 atoms): 12 s on 4 vCPUs (Intel Xeon).", "r²SCAN single point, 2 runs (40 atoms, spin-polarised): 59 s (16 k-points, light settings) and 63 s (3×3×3 k-mesh) on 4 vCPUs (AMD EPYC).", "r²SCAN single point, 60 runs: from 15 s (40 atoms, 5×5×5 k-mesh) to 9.4 min (40 atoms, 4×4×4 k-mesh, spin-polarised) on 16 vCPUs, summing to 1.9 h.", "r²SCAN relaxation, 3 runs (40 atoms, 3×3×3 k-mesh): from 47 s (5 steps) to 5.4 min (spin-polarised, 4 steps) on 16 vCPUs (AMD EPYC), summing to 8.4 min.", "r²SCAN single point with band energies, 5 runs (40 atoms): from 21 s (3×3×3 k-mesh, bands at 25 k-points) to 8.6 min (4×4×4 k-mesh, bands at 80 k-points, spin-polarised) on 16 vCPUs, summing to 22 min.", "r²SCAN single point with band energies (40 atoms, 3×3×3 k-mesh, bands at 2 k-points): 42 s on 4 vCPUs (Intel Xeon).", "The learned potential PET-OMat, first guess at the structure, which DFT may not use (40 atoms): 8 s on 4 vCPUs (Intel Xeon).", "The learned potential PET-OMat, relaxations of the shaken end members, with the choice of their supercell (40 atoms): 16 s on 4 vCPUs (Intel Xeon).", "icet and the learned potential PET-OMat, search for a special quasirandom structure, and its relaxation to start DFT from (40 atoms): 28 s on 4 vCPUs (Intel Xeon).", "HSE06 single point (40 atoms, 2×2×2 k-mesh, spin-polarised): 6.7 min on 32 vCPUs (Intel Xeon).", "Together these used 43 vCPU-hours.", "Its runs, timed or not, include those on its pure end members."]}}